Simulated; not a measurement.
{"formula": "ErCrO4", "space_group": "I4_122", "property": "relaxed structure and formation energy", "method": {"name": "r²SCAN+U (U = 1 eV on Cr)", "program": "our DFT code", "known_error": "On oxides and halides with a U in our tests, it missed measured formation enthalpies by 0.03 eV per atom and volumes by 1% on average. Its competing phases and elements may have used any of our builds. Put on one zero, their energies agreed within 0.13 meV per atom in nine of ten, but about one magnetic run in fifty ended in another state."}, "notes": ["A learned potential took the relaxation's first steps, and DFT finished it. No distortion of lower symmetry was looked for, except any that an order of spins or orbitals brings, so the crystal may be unstable against one.", "The hull is built from a list of measured and predicted phases of these elements, in the same method. Most of those were relaxed by a learned potential and then loosely by DFT, which in a few left the potential's cell as it was.", "The energies of the metals with a U, and of O₂, F₂ and Cl₂, each have a shift that is fitted to measured formation enthalpies.", "The formation energy is relative to hcp Er (taken without spin, though weak 5d moments would lower that metal by about 20 meV per atom in r²SCAN with 4f frozen), Cr's fitted energy and O₂'s fitted energy.", "Er is calculated as trivalent, with its 4f electrons held in the core, so their moment and levels are left out. Its PAW file is pslibrary's, regenerated with an added f projector that was set by agreement with VASP.", "Holding 4f in the core leaves false steps in formation energy from one lanthanide to the next. In our tests against measurement, and relative to La₂O₃, the sesquioxides in plain r²SCAN are bound too weakly by 0.4 eV for each Pr, 0.25 for Nd and 0.1 for Sm, and too strongly by up to 0.1 for Tb to Er and 0.2 for Tm. Gd's and Lu's, with 4f in the valence, are 0.15 and 0.2 too weak on that scale. The steps are smaller in alloys. The energy above the hull mostly cancels these steps. A frozen 4f shell overstates the lanthanides' contraction. In our r²SCAN tests against measured cells, insulators' volumes were typically 2% too large with Pr or Nd and 1 to 2% too small with Dy to Tm, against 0.5% too large with Y, La or Lu.", "r²SCAN+U can choose the wrong magnetic order, or give one to a crystal that really has none.", "With a U, an order of the d orbitals can distort a crystal far more than it really does."], "caution": "Some of these results are doubtful; see the notes after them.", "values": {"formation_energy_eV_per_atom": -2.823, "energy_above_hull_meV_per_atom": 0, "band_gap_eV": 0.38, "gap_is_direct": false, "least_direct_gap_eV": 0.62, "density_g_per_cm3": 6.12, "volume_Å3_per_atom": 12.81, "magnetic_order_without_4f_moments": "ferromagnetic", "kind_of_order_is_decided_in_this_method": true, "net_moment_without_4f_moments_μB_per_formula_unit": 1.0, "dimensions_of_bonding": 3, "is_polar": false, "nearest_neighbours_Å": {"Cr–O": 1.69, "Er–O": 2.27}, "neighbours": {"Er": "8 O (4 at 2.27 and 4 at 2.39 Å)", "Cr": "4 O at 1.69 Å [CrO₄ tetrahedron, angles 100 to 116°]", "O": "1 Cr at 1.69 Å and 2 Er at 2.27 and 2.39 Å"}, "shortest_distances_of_other_pairs_Å": {"Er–Cr": 3.1, "Er–Er": 3.85, "Cr–Cr": 3.85}, "lowest_mixture_of_other_formulas": [{"formula": "Er2Cr3O12", "space_group": "Fddd", "share_of_atoms": 0.567, "formation_energy_eV_per_atom": -2.417, "structure_is_by_analogy": true}, {"formula": "ErCrO3", "space_group": "Pnma", "share_of_atoms": 0.222, "formation_energy_eV_per_atom": -3.276, "structure_is_from": "the Materials Project"}, {"formula": "Er5Cr2O12", "space_group": "C2", "share_of_atoms": 0.211, "formation_energy_eV_per_atom": -3.38, "structure_is_by_analogy": true}], "energy_above_that_mixture_meV_per_atom": -11}, "measured": ["Measured at an unlisted temperature, in space group I4_1/amd: a = 7.055 Å and c = 6.193 Å (Sáez-Puche et al., Journal of Solid State Chemistry 171, 161, 2003; COD 1532138). The relaxed volume is 0.2% smaller. The relaxed crystal is less symmetric than the measured one: its atoms are displaced by up to 0.04 Å.", "The measured magnetic order is ferromagnetic, by neutron depolarisation, on a powder, at low temperature (Jimenez-Melero et al., Physica, 2004). The calculation holds the 4f electrons of Er in the core, and so leaves out their moments.", "The measured Curie temperature is 15 K (quoted by Jimenez-Melero et al., Physica, 2004). The calculation holds the 4f electrons of Er in the core, and so leaves out their moments.", "A real order can be non-collinear, or repeat over a longer distance than any of the few arrangements that are calculated.", "Measured on ErCrO4 (I41/amd): volume 12.89 Å³/atom (diffraction).", "Measured on ErCrO4 (I41/amd): volume 12.84 Å³/atom (diffraction)."], "structure": {"cell": {"a": 7.046, "c": 6.193}, "sites": [["Er", "4a", 0, 0, 0], ["Cr", "4b", 0, 0, 0.5], ["O", "16g", 0.0048, 0.6841, 0.9256]], "relaxed_in": "r²SCAN+U (U = 1 eV on Cr)", "before_relaxation": {"source": "a measured one from the Crystallography Open Database", "space_group": "I4_1/amd", "origin_choice": 2, "cell": {"a": 7.055, "c": 6.193}, "sites": [["Er", "4a", 0, 0.75, 0.125], ["Cr", "4b", 0, 0.25, 0.375], ["O", "16h", 0, 0.064, 0.197]]}}, "notes_on_the_results": {"notes": ["The crystal's structure is within 0.1 Å of space group I4_1/amd.", "The crystal's relaxation began in space group I4_1/amd with 12 atoms in the primitive cell, and didn't keep that symmetry.", "Through its 8 O, Er shares edges with 4 Er and 2 Cr, and corners with 4 Cr. Through its 4 O, Cr shares edges with 2 Er, and corners with 4 Er.", "Another structure of this formula, one from the Materials Project in space group I4_1/a, lies 9 meV per atom above the crystal.", "The relaxed crystal is itself among the listed phases, one from the Materials Project, and the Materials Project or the COD lists a sample in its space group.", "Occupations of the d shells' natural orbitals, out of 1 for each spin, with U = 1 eV on Cr: Cr, majority 0.95, 0.45, 0.43, 0.41, 0.38 and minority 0.38, 0.36 × 2, 0.32, 0.25.", "The electrons with a U may settle in several states, and this is the lowest that a search found in this cell. The orbitals with a U have less symmetry than the starting structure, and the atoms were free to follow.", "The band gap is indirect, from a point near k = (0.5, 0.5, 0.43) to a point near k = (0.22, 0.22, 0). Both edges of the gap belong to the majority spin. The least direct gap within one spin lies at a point near k = (0.37, 0.37, 0.22). Here k is in the reciprocal axes of the conventional cell.", "In our tests on oxides of tetravalent or pentavalent Cr, so narrow a gap in r²SCAN with a U was typically a quarter of HSE06's. So it may be several times too narrow, though the only one that we could set against measurement was too wide."]}, "run_times": {"relaxation_and_ground_state": ["Our DFT code, r²SCAN+U single point, 16 runs: from 7 s (12 atoms, 4×4×4 k-mesh, spin-polarised) to 32 s (24 atoms, 54 k-points, spin-polarised, light settings) on 4 vCPUs (AMD EPYC), summing to 4.6 min.", "Our DFT code, r²SCAN+U single point, 7 runs (spin-polarised, light settings): from 20 s (24 atoms, 64 k-points) to 46 s (48 atoms, 32 k-points) on 16 vCPUs (AMD EPYC), summing to 3.5 min.", "Our DFT code, r²SCAN+U search for the lowest filling of the orbitals, 3 runs (12 atoms, 3×3×3 k-mesh, spin-polarised, light settings): 10 to 91 s each on 4 vCPUs (AMD EPYC), summing to 2.7 min.", "Our DFT code, r²SCAN+U relaxation, 6 runs (spin-polarised): from 10 s (12 atoms, 5×5×5 k-mesh, 2 steps) to 84 s (48 atoms, 64 k-points, 3 steps) on 16 vCPUs (AMD EPYC), summing to 3.4 min.", "Our DFT code, r²SCAN+U single point with band energies, 2 runs (12 atoms, 256 k-points, spin-polarised): 12 s (bands at 40 k-points) and 17 s (bands at 96 k-points) on 16 vCPUs (AMD EPYC).", "Our DFT code, r²SCAN+U single point with band energies (12 atoms, 256 k-points, bands at 10 k-points, spin-polarised): 30 s on 4 vCPUs (AMD EPYC).", "Together these used 2.5 vCPU-hours."]}}